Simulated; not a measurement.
{"material": "amorphous Ba₀.₉Ta₀.₁O₁.₁₅ on monolayer MoTe₂", "family": "amorphous insulators on monolayer channels", "design": {"channel": "MoTe2", "host": "Ba", "guest": "Ta", "share": 0.1, "nitrogen": 0}, "what": "one periodic stack of amorphous Ba₀.₉Ta₀.₁O₁.₁₅ and monolayer MoTe₂, with two interfaces", "formula": "Ba51Mo12Ta6H8O70Te24", "method": "A stack is periodic, with one perfect trigonal prismatic sheet of 12 formula units between the two faces of a film of the insulator. The film was melted and quenched alone by the learned potential PET-MAD, with every mass set to 25 u, and four hydrogens on each face, which extra anions balance (two H₂O in an oxide). Restraints kept it within 21 Å, the anions apart, and each hydrogen on an anion near its face. That potential, with D3's dispersion, laid the sheet on the film and set the stack's height. Then r²SCAN+rVV10 relaxed its atoms for up to about eight steps at Γ, and r²SCAN at one other k-point lined up the sheet and the film's middle by the potentials at their atoms. The insulator's edges are medians over 6 cells of the glass alone, which PET-MAD quenched and r²SCAN relaxed. They are from PBE0 with 1/ε∞ of exact exchange, in one snapshot of PET-MAD's zero-point and 300 K vibrations. The sheet is cut from the 2H crystal, as r²SCAN+rVV10 relaxes that. Its edges are the free sheet's in HSE06, each moved as spin–orbit coupling moves r²SCAN's. The code is our DFT code, but for the crystal, the spin–orbit shifts and the glass's ε∞, which are VASP's.", "check_against_measurements": {"summary": "This method failed its check, against 20 barriers for holes by photoemission on MoS₂ and WS₂ of one or more layers. A change of insulator was 1.31 eV off (root mean square), where 0.5 was allowed and predicting no change gives 1.28. The values were 1.0 eV off, and the worst, one each of TiO₂ and ZnO, 2.5 eV. Three changes of channel on silica were 0.95 eV off, against 0.57. Six conduction edges by internal photoemission were from 0.4 eV too low to 1.4 eV too high. These figures are from before hydrogen was tethered to the anions in the melt. The channel's gap, which the barrier for electrons subtracts, is unchecked, as are the density, the permittivity and the bonds.", "properties": {}}, "caveats": ["The barriers rest on the dipoles of the film's faces, which the potential and the assumed amount of hydrogen set, and the standard errors leave that out. The potential feels no long-range field, and nothing keeps a film unpolarised. So a stack's barriers are for the film's middle, between faces whose own can differ by 2 eV. An insulator that is grown on a sheet may meet it quite differently, and its screening of the sheet's gap isn't included.", "A stack has a gap if r²SCAN gives it over 0.3 eV at its one k-point. The others are averaged in, and the mean is unsound if they are the majority.", "By our own rule, a cell is partly crystallised if its cations' strongest Bragg peak is over half a perfect crystal's. Glassy ones have 0.15 to 0.4 of it, and some lie between.", "The hybrid's gaps of these glasses can miss those of real films by about 2 eV either way. Silica's is 9.9 eV against a measured 8.9 (Afanas'ev and Stesmans, 2000).", "The quick quench leaves defects in some films, such as molecules of water, or silicon with under four anions."], "this_stack": {"electron_barrier_ev": null, "hole_barrier_ev": null, "r2scan_gap_at_one_k_point_ev": 0.175}, "mean_of_all_stacks": {"electron_barrier_ev": null, "hole_barrier_ev": null, "percent_with_a_gap": 18.75}, "partly_crystallised": false, "strongest_bragg_peak_of_the_cations": 0.281, "closest_pair_across_without_hydrogen": {"atoms": "Te–O", "angstrom": 3.04}, "hydrogens_on_no_anion": 0, "oxygens_with_two_or_more_hydrogens": 0, "quench_ps": 15.6, "structure_from_learned_potential": {"lattice_angstrom": [[12.271, 0.0, 0.0], [-6.135, 10.627, 0.0], [0.0, 0.0, 28.874]], "sites_fractional": [["Mo", 0.1576, 0.6597, 0.0606], ["Te", 0.8266, 0.328, 0.9997], ["Te", 0.8271, 0.3273, 0.1242], ["Mo", 0.329, 0.9962, 0.06], ["Te", 0.9914, 0.6579, 0.9981], ["Te", 0.9951, 0.6625, 0.1238], ["Mo", 0.1613, 0.1653, 0.0604], ["Te", 0.8241, 0.8267, 1.0], ["Te", 0.8291, 0.8289, 0.1239], ["Mo", 0.3301, 0.495, 0.0623], ["Te", 0.9923, 0.1618, 0.9987], ["Te", 0.9946, 0.1618, 0.1235], ["Mo", 0.4966, 0.8275, 0.0618], ["Te", 0.1622, 0.4926, 0.0007], ["Te", 0.1603, 0.4947, 0.1234], ["Mo", 0.4909, 0.3257, 0.0624], ["Te", 0.1601, 0.9954, 0.9986], ["Te", 0.1593, 0.9952, 0.1196], ["Mo", 0.6592, 0.6632, 0.0632], ["Te", 0.3299, 0.3304, 0.9988], ["Te", 0.3255, 0.3265, 0.1243], ["Mo", 0.8271, 0.9949, 0.0618], ["Te", 0.4951, 0.6614, 0.9999], ["Te", 0.4931, 0.6613, 0.1254], ["Mo", 0.6605, 0.1613, 0.062], ["Te", 0.3296, 0.8265, 0.9989], ["Te", 0.325, 0.8264, 0.1202], ["Mo", 0.8299, 0.495, 0.0626], ["Te", 0.4962, 0.1634, 0.9992], ["Te", 0.4922, 0.159, 0.1241], ["Mo", 0.9919, 0.8248, 0.0603], ["Te", 0.6606, 0.4962, 0.0026], ["Te", 0.6602, 0.4934, 0.1239], ["Mo", 0.9925, 0.3273, 0.0619], ["Te", 0.6606, 0.9943, 0.9994], ["Te", 0.6612, 0.995, 0.1242], ["Ba", 0.0008, 0.4899, 0.7563], ["O", 0.1664, 0.764, 0.6581], ["O", 0.823, 0.3989, 0.5587], ["O", 0.4683, 0.0316, 0.4101], ["Ba", 0.8555, 0.2077, 0.5487], ["Ba", 0.0094, 0.2067, 0.8474], ["O", 0.3297, 0.6824, 0.5355], ["O", 0.5196, 0.855, 0.2901], ["Ba", 0.3157, 0.8726, 0.4821], ["Ba", 0.348, 0.4906, 0.5374], ["Ba", 0.1229, 0.5591, 0.8798], ["Ba", 0.4843, 0.7785, 0.3854], ["Ba", 0.8006, 0.8157, 0.3414], ["O", 0.1854, 0.9622, 0.4288], ["Ba", 0.3762, 0.2906, 0.6491], ["Ba", 0.2768, 0.407, 0.7657], ["O", 0.4843, 0.1336, 0.8732], ["Ba", 0.5164, 0.1632, 0.5616], ["Ba", 0.6486, 0.8773, 0.7682], ["O", 0.7158, 0.2246, 0.3898], ["O", 0.0514, 0.3079, 0.7182], ["Ba", 0.0444, 0.4939, 0.3157], ["O", 0.0862, 0.9045, 0.3374], ["Ba", 0.3339, 0.5999, 0.2724], ["O", 0.9191, 0.2599, 0.2998], ["O", 0.8672, 0.1219, 0.7771], ["O", 0.9381, 0.8676, 0.4144], ["O", 0.1849, 0.1984, 0.8004], ["Ta", 0.4164, 0.5707, 0.8682], ["Ba", 0.1166, 0.3488, 0.6311], ["O", 0.869, 0.2082, 0.6444], ["Ba", 0.3525, 0.1962, 0.2818], ["Ba", 0.0182, 0.7114, 0.3984], ["O", 0.2075, 0.729, 0.2754], ["Ba", 0.4296, 0.1845, 0.7619], ["O", 0.4937, 0.6299, 0.811], ["O", 0.4878, 0.9528, 0.5943], ["Ba", 0.734, 0.5709, 0.5731], ["O", 0.9769, 0.7415, 0.5956], ["Ba", 0.5637, 0.8355, 0.5429], ["Ba", 0.016, 0.1473, 0.2675], ["O", 0.9661, 0.5375, 0.6576], ["O", 0.7903, 0.6282, 0.665], ["Ba", 0.2622, 0.8398, 0.7402], ["O", 0.8403, 0.6247, 0.3103], ["O", 0.9529, 0.3785, 0.8365], ["Ta", 0.095, 0.0264, 0.3889], ["O", 0.5618, 0.9214, 0.4685], ["O", 0.0897, 0.3576, 0.5419], ["O", 0.8151, 0.8148, 0.7893], ["O", 0.2963, 0.0781, 0.53], ["O", 0.5368, 0.4018, 0.3008], ["O", 0.2129, 0.9675, 0.7952], ["Ba", 0.1705, 0.5408, 0.442], ["O", 0.6913, 0.9937, 0.3875], ["O", 0.5241, 0.5341, 0.9011], ["O", 0.2417, 0.5047, 0.3511], ["O", 0.4777, 0.088, 0.2882], ["Ba", 0.709, 0.1938, 0.8143], ["Ba", 0.3365, 0.7222, 0.6288], ["O", 0.6605, 0.9616, 0.8582], ["Ba", 0.9154, 0.9624, 0.6255], ["O", 0.8061, 0.152, 0.4651], ["O", 0.4283, 0.451, 0.4584], ["Ba", 0.0301, 0.7851, 0.2607], ["O", 0.4021, 0.1008, 0.6771], ["O", 0.8167, 0.006, 0.6974], ["Ba", 0.3993, 0.1912, 0.4439], ["O", 0.8991, 0.9823, 0.5383], ["Ba", 0.6789, 0.0961, 0.3114], ["O", 0.5654, 0.3685, 0.604], ["O", 0.6307, 0.693, 0.4175], ["Ba", 0.7128, 0.5679, 0.7667], ["Ta", 0.6361, 0.0891, 0.4345], ["Ta", 0.8792, 0.179, 0.7128], ["Ba", 0.7556, 0.3635, 0.6488], ["O", 0.9906, 0.9727, 0.8814], ["Ba", 0.7486, 0.7809, 0.8716], ["O", 0.6321, 0.3523, 0.8008], ["Ba", 0.5532, 0.615, 0.6747], ["Ta", 0.6109, 0.5701, 0.4593], ["O", 0.7784, 0.6124, 0.482], ["O", 0.2626, 0.1646, 0.3673], ["O", 0.7691, 0.2413, 0.7245], ["O", 0.502, 0.9956, 0.7704], ["O", 0.2642, 0.7467, 0.4068], ["O", 0.1863, 0.8349, 0.8934], ["O", 0.0327, 0.884, 0.6772], ["O", 0.3604, 0.5139, 0.6268], ["O", 0.9724, 0.4748, 0.3974], ["O", 0.6017, 0.1855, 0.4813], ["Ba", 0.0154, 0.7597, 0.8275], ["O", 0.2455, 0.35, 0.2489], ["Ba", 0.3048, 0.9257, 0.3492], ["Ba", 0.1267, 0.1585, 0.5226], ["O", 0.5444, 0.6581, 0.3093], ["O", 0.5012, 0.7862, 0.6909], ["Ba", 0.5654, 0.0207, 0.6785], ["O", 0.2263, 0.9959, 0.23], ["O", 0.7966, 0.6116, 0.8539], ["O", 0.0678, 0.1243, 0.4362], ["O", 0.6188, 0.4388, 0.4219], ["Ba", 0.946, 0.2251, 0.3907], ["O", 0.4602, 0.4181, 0.7238], ["O", 0.5894, 0.6305, 0.52], ["Ba", 0.7069, 0.4042, 0.3464], ["O", 0.9833, 0.0577, 0.3471], ["Ba", 0.24, 0.091, 0.8649], ["Ba", 0.0141, 0.9877, 0.7529], ["Ba", 0.2209, 0.9707, 0.6189], ["Ba", 0.8021, 0.4123, 0.4656], ["O", 0.133, 0.1558, 0.6159], ["Ba", 0.802, 0.9356, 0.4565], ["Ba", 0.4023, 0.8863, 0.8502], ["O", 0.3882, 0.6903, 0.8954], ["O", 0.0664, 0.6707, 0.4876], ["Ba", 0.0524, 0.5769, 0.5657], ["Ba", 0.6517, 0.5873, 0.2555], ["Ba", 0.4056, 0.4394, 0.3639], ["O", 0.2538, 0.4362, 0.8582], ["Ba", 0.9936, 0.8234, 0.504], ["O", 0.1757, 0.6664, 0.8041], ["Ta", 0.9747, 0.7021, 0.6679], ["Ba", 0.3916, 0.915, 0.2336], ["O", 0.973, 0.6801, 0.7358], ["Ba", 0.6464, 0.411, 0.8834], ["O", 0.8598, 0.8836, 0.2522], ["H", 0.2653, 0.3526, 0.2165], ["H", 0.2072, 0.0104, 0.199], ["H", 0.828, 0.879, 0.2213], ["H", 0.5503, 0.794, 0.2938], ["H", 0.4897, 0.123, 0.906], ["H", 0.9974, 0.9627, 0.9142], ["H", 0.6645, 0.9738, 0.8912], ["H", 0.1742, 0.8345, 0.9263]]}, "structure_after_r2scan": {"lattice_angstrom": [[12.271, 0.0, 0.0], [-6.135, 10.627, 0.0], [0.0, 0.0, 28.874]], "sites_fractional": [["Mo", 0.1621, 0.7091, 0.0574], ["Te", 0.8293, 0.3694, 0.9952], ["Te", 0.8294, 0.368, 0.123], ["Mo", 0.3372, 0.0367, 0.0568], ["Te", 0.9932, 0.6985, 0.994], ["Te", 0.9986, 0.7032, 0.1223], ["Mo", 0.1624, 0.2127, 0.0575], ["Te", 0.8286, 0.8683, 0.996], ["Te", 0.8326, 0.8701, 0.122], ["Mo", 0.3418, 0.5371, 0.0582], ["Te", 0.9953, 0.2033, 0.9941], ["Te", 0.9976, 0.2031, 0.1226], ["Mo", 0.4906, 0.8605, 0.0584], ["Te", 0.1646, 0.5336, 0.0002], ["Te", 0.165, 0.5365, 0.1177], ["Mo", 0.489, 0.3617, 0.0586], ["Te", 0.1619, 0.0366, 0.998], ["Te", 0.1629, 0.0382, 0.1154], ["Mo", 0.6632, 0.7094, 0.0599], ["Te", 0.3318, 0.3704, 0.9936], ["Te", 0.3299, 0.3691, 0.1215], ["Mo", 0.8389, 0.0375, 0.0588], ["Te", 0.501, 0.7039, 0.9945], ["Te", 0.4964, 0.7024, 0.1232], ["Mo", 0.6631, 0.2095, 0.059], ["Te", 0.3324, 0.868, 0.9936], ["Te", 0.3283, 0.8701, 0.1188], ["Mo", 0.8379, 0.5354, 0.0595], ["Te", 0.4986, 0.2045, 0.9952], ["Te", 0.4939, 0.2001, 0.1219], ["Mo", 0.9892, 0.8597, 0.0579], ["Te", 0.6651, 0.5374, 0.9998], ["Te", 0.6627, 0.5343, 0.119], ["Mo", 0.9876, 0.36, 0.059], ["Te", 0.6638, 0.0359, 0.999], ["Te", 0.6633, 0.0351, 0.1186], ["Ba", 0.0072, 0.4813, 0.7525], ["O", 0.1744, 0.7658, 0.6606], ["O", 0.8334, 0.39, 0.558], ["O", 0.4749, 0.9996, 0.4103], ["Ba", 0.8614, 0.1965, 0.5488], ["Ba", 0.0277, 0.2127, 0.837], ["O", 0.3412, 0.687, 0.5404], ["O", 0.4993, 0.8221, 0.2973], ["Ba", 0.3228, 0.8454, 0.4826], ["Ba", 0.3506, 0.4949, 0.5354], ["Ba", 0.1017, 0.5471, 0.8793], ["Ba", 0.4968, 0.7577, 0.3947], ["Ba", 0.8032, 0.8157, 0.3424], ["O", 0.1891, 0.9394, 0.4265], ["Ba", 0.397, 0.3008, 0.6499], ["Ba", 0.3032, 0.4231, 0.765], ["O", 0.4846, 0.1304, 0.8742], ["Ba", 0.5138, 0.1443, 0.5619], ["Ba", 0.6444, 0.8665, 0.7704], ["O", 0.7031, 0.21, 0.389], ["O", 0.0534, 0.2879, 0.7239], ["Ba", 0.9967, 0.4644, 0.3119], ["O", 0.0921, 0.891, 0.3355], ["Ba", 0.3006, 0.5571, 0.2849], ["O", 0.8928, 0.2309, 0.2944], ["O", 0.8567, 0.1026, 0.7786], ["O", 0.9476, 0.8656, 0.4126], ["O", 0.2224, 0.2091, 0.7956], ["Ta", 0.4026, 0.571, 0.8744], ["Ba", 0.1276, 0.3428, 0.6348], ["O", 0.8827, 0.195, 0.6462], ["Ba", 0.3373, 0.1595, 0.2801], ["Ba", 0.0084, 0.6948, 0.4025], ["O", 0.1788, 0.6885, 0.2771], ["Ba", 0.4258, 0.1764, 0.7637], ["O", 0.4836, 0.6424, 0.8193], ["O", 0.5123, 0.952, 0.5986], ["Ba", 0.7463, 0.5608, 0.5698], ["O", 0.9868, 0.7335, 0.5962], ["Ba", 0.5837, 0.8324, 0.5476], ["Ba", 0.0075, 0.1353, 0.265], ["O", 0.982, 0.5309, 0.6572], ["O", 0.7964, 0.6056, 0.6636], ["Ba", 0.2628, 0.8299, 0.7419], ["O", 0.8228, 0.6075, 0.3116], ["O", 0.9487, 0.3688, 0.8332], ["Ta", 0.1043, 0.0137, 0.3874], ["O", 0.5861, 0.9167, 0.4734], ["O", 0.0984, 0.3525, 0.546], ["O", 0.8121, 0.7878, 0.7907], ["O", 0.2833, 0.0417, 0.5303], ["O", 0.52, 0.3655, 0.3046], ["O", 0.2044, 0.9539, 0.7964], ["Ba", 0.1565, 0.51, 0.4366], ["O", 0.7052, 0.9856, 0.3889], ["O", 0.5135, 0.5376, 0.9073], ["O", 0.1799, 0.4322, 0.3519], ["O", 0.4491, 0.0407, 0.2837], ["Ba", 0.7085, 0.187, 0.8151], ["Ba", 0.3426, 0.7238, 0.6299], ["O", 0.6452, 0.9459, 0.8622], ["Ba", 0.9239, 0.9657, 0.6266], ["O", 0.8213, 0.1581, 0.4625], ["O", 0.4317, 0.5182, 0.449], ["Ba", 0.017, 0.7695, 0.2632], ["O", 0.4087, 0.1034, 0.6796], ["O", 0.8146, 0.9898, 0.6994], ["Ba", 0.3983, 0.1511, 0.4436], ["O", 0.9154, 0.9892, 0.5403], ["Ba", 0.6567, 0.0729, 0.3139], ["O", 0.5736, 0.3546, 0.6007], ["O", 0.6719, 0.7079, 0.42], ["Ba", 0.7224, 0.5593, 0.7556], ["Ta", 0.6463, 0.076, 0.435], ["Ta", 0.8807, 0.1652, 0.7141], ["Ba", 0.767, 0.3562, 0.6463], ["O", 0.9887, 0.9865, 0.8774], ["Ba", 0.7473, 0.7755, 0.872], ["O", 0.637, 0.3564, 0.8012], ["Ba", 0.5685, 0.6324, 0.6679], ["Ta", 0.6146, 0.5727, 0.4599], ["O", 0.7827, 0.6005, 0.4771], ["O", 0.2755, 0.1437, 0.3668], ["O", 0.776, 0.2353, 0.7243], ["O", 0.5003, 0.9924, 0.7738], ["O", 0.2696, 0.7157, 0.4072], ["O", 0.1821, 0.8406, 0.8947], ["O", 0.0262, 0.8717, 0.6779], ["O", 0.3683, 0.5159, 0.6263], ["O", 0.9509, 0.4614, 0.3951], ["O", 0.6026, 0.1647, 0.4821], ["Ba", 0.0079, 0.7446, 0.8262], ["O", 0.2406, 0.3265, 0.2458], ["Ba", 0.3002, 0.8883, 0.3511], ["Ba", 0.1406, 0.1593, 0.5247], ["O", 0.5153, 0.6189, 0.3199], ["O", 0.4977, 0.78, 0.6965], ["Ba", 0.5662, 0.0189, 0.6829], ["O", 0.2185, 0.9546, 0.218], ["O", 0.8204, 0.6179, 0.8787], ["O", 0.0913, 0.1203, 0.4352], ["O", 0.5777, 0.4129, 0.4317], ["Ba", 0.9516, 0.2146, 0.3854], ["O", 0.4889, 0.4481, 0.7217], ["O", 0.5973, 0.6187, 0.5227], ["Ba", 0.6913, 0.3999, 0.3578], ["O", 0.0004, 0.053, 0.3445], ["Ba", 0.2393, 0.0842, 0.8638], ["Ba", 0.0137, 0.9733, 0.7528], ["Ba", 0.2232, 0.9727, 0.6218], ["Ba", 0.7965, 0.3938, 0.4681], ["O", 0.1508, 0.1525, 0.6174], ["Ba", 0.8237, 0.9392, 0.4584], ["Ba", 0.3949, 0.8773, 0.852], ["O", 0.3602, 0.6778, 0.9047], ["O", 0.0746, 0.6635, 0.488], ["Ba", 0.0643, 0.5662, 0.5647], ["Ba", 0.6251, 0.5589, 0.2639], ["Ba", 0.3756, 0.3964, 0.3701], ["O", 0.2474, 0.4318, 0.8601], ["Ba", 0.0247, 0.8324, 0.506], ["O", 0.1741, 0.6585, 0.8064], ["Ta", 0.9826, 0.6934, 0.666], ["Ba", 0.3681, 0.8622, 0.2351], ["O", 0.9789, 0.6709, 0.735], ["Ba", 0.6369, 0.4114, 0.8816], ["O", 0.8569, 0.8736, 0.2504], ["H", 0.2704, 0.3385, 0.2143], ["H", 0.1818, 0.9844, 0.1955], ["H", 0.8067, 0.8616, 0.2232], ["H", 0.5236, 0.757, 0.3017], ["H", 0.4903, 0.1196, 0.9071], ["H", 0.9924, 0.9805, 0.9106], ["H", 0.6622, 0.9706, 0.8942], ["H", 0.1358, 0.8276, 0.923]]}, "definitions": "The barrier for holes is the channel's valence edge less the insulator's, and that for electrons is the insulator's conduction edge less the channel's. By our own rule, the glass's valence edge passes over one filled level for every 20 anions, which in oxides usually puts it 0.2 to 0.7 eV under the highest, and with nitrogen can put it further. Its conduction edge passes over up to as many empty levels that are spread over fewer than ten atoms.", "notes_on_the_results": {"why_null": "Most of this design's stacks have no gap, so charge can cross their interfaces and pin the line-up. The mean barriers are left null, as are those of each stack with no gap."}, "run_times": ["r²SCAN and HSE06 on the channel in our DFT code, 2 runs (3 to 12 atoms): 17 to 235 s each on 16 vCPUs (AMD EPYC, Intel Xeon).", "melt, quench and vibrations of the glass with PET-MAD, 6 runs (90 atoms): 777 to 863 s each on 4 vCPUs (Intel Xeon).", "r²SCAN relaxation of the glass in our DFT code, 6 runs (90 atoms): 375 to 624 s each on 16 vCPUs (AMD EPYC).", "levels of the glass in our DFT code, once with HSE06 and twice with dielectric-dependent PBE0, 6 runs (90 atoms): 369 to 792 s each on 16 vCPUs (AMD EPYC, Intel Xeon).", "melt and quench of the film with PET-MAD, 16 runs (135 atoms): 1,082 to 2,100 s each on 4 vCPUs (AMD EPYC, Intel Xeon).", "relaxation of the sheet on the film with PET-MAD and D3, 16 runs (171 atoms): 198 to 643 s each on 4 vCPUs (AMD EPYC, Intel Xeon).", "r²SCAN+rVV10 relaxation of the stack in our DFT code, 16 runs (171 atoms): 162 to 581 s each on 16 vCPUs (AMD EPYC, Intel Xeon)."]}